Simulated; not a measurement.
{"formula": "Mg2ZnTe3", "space_group": "Cc", "property": "lattice thermal conductivity", "of": {"temperature_K": 300}, "method": {"name": "the phonons' Boltzmann equation with three-phonon, four-phonon and isotope scattering, and wave-like tunnelling between branches, on forces from r²SCAN+rVV10", "program": "The DFT code, phono3py 4.13 and FourPhonon 1.3, with our own scripts for the force constants", "known_error": "In our test of r²SCAN near 300 K on 44 crystals that are bonded in three dimensions, it lay typically 13% above single crystals' measured values and 50% above polycrystals', and one in ten was off by a factor of 2."}, "notes": ["Mg and Zn are ordered here on sites with like surroundings, over which a real sample may mix them at random. The conductivity is the ordered model's. Scattering by disorder is left out, so the disordered alloy's may be several times lower, above all where it mixes unlike masses.", "The conductivity is a mean over directions, for the perfect lattice as it is at 0 K, whether or not that survives to this temperature.", "The force constants were fitted to the forces in 142 randomly displaced supercells, with Born charges found by perturbation theory with r²SCAN.", "The strongest bonds set the cubic forces' share, which says little of a loosely held atom.", "The carriers' medians are weighted by the heat that each mode carries, and that of the free path needn't be the product of the other two. These medians follow whichever modes still carry the heat, so more scattering can raise them.", "Branches are counted from the lowest at each wavevector.", "The phonons' mesh has 810 wavevectors, and a listed mode's share of the heat is that of all its equivalent wavevectors together. The modes nearest Γ also stand for the longer waves that the mesh misses, so their shares, and those of the lowest frequencies, depend on the mesh. The four-phonon rates are sampled at random, so the lifetime and share of a mode that is scattered mostly that way can be far off.", "Tunnelling between branches is in the conductivity, and is left out of the shares of the heat and of the medians.", "The grains' walls are taken to scatter every phonon. The values by axis within one grain have the bulk crystal's tunnelling.", "This cell is nearly made up of copies of a smaller one, whose branches it folds together, so tunnelling's share isn't settled. In our test, on structures that a learned potential relaxed and with its forces, practically pure MgO, Si and AlN in cells of 16 to 64 atoms got 11 to 25% less conductivity than in their own cells, and up to 22% of it counted as tunnelling, against under 1%.", "An element's sites are numbered in the order in which the structure lists them.", "Wavevectors q are in the reciprocal axes of the conventional cell.", "The values leave out spin–orbit coupling.", "The remaining notes are on the crystal's structure and ground state.", "The gap in r²SCAN+rVV10 is typically 20 to 30% too narrow, by our tests.", "With spin–orbit coupling a gap in r²SCAN+rVV10 is usually too narrow, so it needn't be nearer the real one than the gap without."], "structure": {"cell": {"a": 7.737, "b": 13.444, "c": 7.714, "beta": 109.17}, "sites": [["Mg", "4a", 0, 0.0841, 0], ["Mg", "4a", 0.0006, 0.253, 0.5006], ["Zn", "4a", 0.0012, 0.4199, 0.0014], ["Te", "4a", 0.3633, 0.4159, 0.1189], ["Te", "4a", 0.3799, 0.2421, 0.6199], ["Te", "4a", 0.3824, 0.077, 0.1364]], "relaxed_in": "r²SCAN+rVV10", "starting_structure": "a calculated one from the Alexandria database"}, "values": {"conductivity_W_per_m_K": 10, "conductivity_by_axis_W_per_m_K": {"a": 10, "b": 9.3, "c": 10}, "principal_conductivities_W_per_m_K": [9.3, 9.8, 11], "isotopically_pure_conductivity_W_per_m_K": 10, "conductivity_in_100_nm_grains_W_per_m_K": 3.9, "conductivity_by_axis_within_one_100_nm_grain_W_per_m_K": {"a": 4.0, "b": 3.5, "c": 4.1}, "frequency_below_which_heat_is_carried_in_100_nm_grains_cm-1": {"50%": 44, "90%": 85}, "percent_of_heat_by_the_lowest_three_branches_in_100_nm_grains": 50, "lattice_thermal_diffusivity_mm2_per_s": 8.0, "isochoric_heat_capacity_MJ_per_m3_K": 1.24, "heat_carriers": {"median_free_path_nm": 240, "median_speed_km_per_s": 2.0, "median_lifetime_ps": 120, "percent_of_heat_capacity_that_carries_half_the_heat": 0.84}, "frequency_below_which_heat_is_carried_cm-1": {"50%": 30, "90%": 69}, "percent_of_heat_by_frequency_cm-1": {"0 to 20": 22, "20 to 30": 30, "30 to 40": 20, "40 to 50": 9, "50 to 60": 5, "60 to 70": 5, "70 to 80": 4, "80 to 90": 3, "over 90": 3}, "percent_of_heat_by_branch": {"1": 25, "2": 29, "3": 23, "4": 3, "5": 2, "6": 1, "7 to 36": 17}, "modes_that_carry_the_most_heat": [{"branch": 3, "at": "q = (0, 1/5, 1/9)", "equivalent_wavevectors": 4, "frequency_cm-1": 27, "speed_km_per_s": 3.7, "lifetime_ps": 230, "percent_of_heat": 2.7}, {"branch": 3, "at": "q = (0, 1/5, 0)", "equivalent_wavevectors": 2, "frequency_cm-1": 19, "speed_km_per_s": 3.8, "lifetime_ps": 350, "percent_of_heat": 2.5}, {"branch": 3, "at": "q = (1/9, 1/5, −1/9)", "equivalent_wavevectors": 4, "frequency_cm-1": 31, "speed_km_per_s": 3.9, "lifetime_ps": 190, "percent_of_heat": 2.4}, {"branch": 3, "at": "q = (1/9, 1/5, 0)", "equivalent_wavevectors": 4, "frequency_cm-1": 27, "speed_km_per_s": 3.7, "lifetime_ps": 200, "percent_of_heat": 2.4}, {"branch": 3, "at": "q = (1/9, 0, 0)", "equivalent_wavevectors": 2, "frequency_cm-1": 21, "speed_km_per_s": 4.1, "lifetime_ps": 290, "percent_of_heat": 2.4}, {"branch": 3, "at": "q = (0, 0, 1/9)", "equivalent_wavevectors": 2, "frequency_cm-1": 21, "speed_km_per_s": 4.1, "lifetime_ps": 260, "percent_of_heat": 2.2}, {"branch": 2, "at": "q = (0, 1/5, 0)", "equivalent_wavevectors": 2, "frequency_cm-1": 11, "speed_km_per_s": 2.3, "lifetime_ps": 620, "percent_of_heat": 1.6}, {"branch": 3, "at": "q = (1/9, 0, −1/9)", "equivalent_wavevectors": 2, "frequency_cm-1": 21, "speed_km_per_s": 3.5, "lifetime_ps": 230, "percent_of_heat": 1.4}], "heat_capacity_weighted_anharmonic_linewidth_percent_of_frequency": 0.96, "cubic_forces_at_classical_thermal_displacements_percent_of_harmonic": 22, "four_phonon_percent_of_heat_carrying_phonons_scattering": 18, "tunnelling_percent_of_conductivity": null}, "ground_state": {"method": "r²SCAN+rVV10", "program": "dft", "energy_above_hull_meV_per_atom": 14, "magnetic_order": "none"}, "notes_on_the_results": {"notes": ["The direction of the lowest principal value lies along b.", "The conductivity would be 24% higher without four-phonon scattering, and unchanged in the relaxation-time approximation.", "Our own correction for the longest sound waves, which phono3py's mesh samples poorly, gives 12% of the conductivity.", "By the fitted force constants, the lowest optical mode at Γ is 40 cm⁻¹, moving the atoms mostly along a, with 75% of its kinetic energy on Te (28% on Te1 and 26% on Te2) and 16% on Zn; and the lowest mode of the waves that double the cell, at q = (0, 0, 1/2), is 31 cm⁻¹, moving the atoms mostly along a, with 76% of its kinetic energy on Te (27% on Te1 and 26% on Te2) and 14% on Zn. Under 40 cm⁻¹ the fit can be off by tens of cm⁻¹, and can hide a weak instability.", "A separate calculation of its harmonic spectrum, by frozen waves, found no imaginary mode at its own wavevectors."]}, "run_times": {"this_property": ["Drawing of randomly displaced supercells: 2 s on 4 vCPUs (AMD EPYC).", "r²SCAN+rVV10 single point, 129 runs: from 6 s (36 atoms, 6 k-points) to 70 s (60 atoms, 12 k-points) on 16 vCPUs, summing to 41 min.", "r²SCAN+rVV10 single point, 12 runs: from 18 s (36 atoms, 6 k-points) to 1.8 min (60 atoms, 6 k-points) on 4 vCPUs, summing to 11 min.", "r²SCAN+rVV10 single point, 5 runs: from 3 s (60 atoms, 6 k-points) to 4 s (48 atoms, 12 k-points) on one H100 GPU, summing to 17 s.", "r²SCAN DFPT permittivity and Born charges with their ground state (12 atoms, 36 k-points, further k-points of its own for the field's response): 7.0 min on 4 vCPUs (Intel Xeon Platinum 8259CL).", "phono3py and FourPhonon, phonon Boltzmann transport with three-phonon scattering and randomly sampled four-phonon processes, after a fit of force constants to given forces (12 atoms, 810 three-phonon q-points): 9.7 min on 16 vCPUs (AMD EPYC).", "Together these used 15 vCPU-hours and 17 s of an H100."]}}